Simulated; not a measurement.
{"formula": "Mn2RhAu6", "space_group": "C2/m", "property": "orbital make-up of the electronic states", "method": {"name": "r²SCAN, with Löwdin's projections of the states", "program": "our DFT code", "known_error": "In our tests on 61 crystals, our DFT code and VASP agreed within 0.05 eV on a centre and 1 point on a share nine times in ten, but another choice of orbitals often changes a share by 10 to 60% of itself, and typically moves a centre by 0.1 eV, or by 0.3 for an early metal's d and 0.7 for a metal's p."}, "notes": ["Our DFT code projects the states on free atoms' orbitals, made orthogonal by Löwdin's method, and our own script averages over energy, so counts and shares are approximate.", "A shell's centre is the mean energy of the middle 80% of its filled states, over all its element's atoms, and its marks are the means around their 10% and 90% points. Its count includes its share of the bonds, so a formally empty shell has one too.", "Energies are from the Fermi level, and states are counted down to −12 eV. A shell may have gaps between its marks, so its centre is a mean and needn't be a level. Weight in a distant band can pull a mark far out, and the centre too.", "Densities of states are of both spins, and are converged to about 5%, except beside narrow peaks and in dips. Those at the Fermi level are averaged over about 0.1 eV, so beside a steep edge they take in its tail.", "These states are calculated without spin–orbit coupling, which would split Au 5d.", "The remaining notes are on the crystal's structure and ground state.", "r²SCAN can give a metal moments that are too large, or that the real one lacks, and can choose the wrong order."], "caution": "Some of these results are doubtful; see the notes after them.", "values": {"filled_shells": {"Mn 3d": {"electrons_per_atom": 5.4, "centre_eV": -3.41, "lower_mark_eV": -5.4, "upper_mark_eV": -1.7}, "Rh 4d": {"electrons_per_atom": 8.6, "centre_eV": -1.94, "lower_mark_eV": -5.0, "upper_mark_eV": -0.7}, "Au 5d": {"electrons_per_atom": 9.7, "centre_eV": -4.65, "lower_mark_eV": -6.5, "upper_mark_eV": -2.5}}, "states_at_the_fermi_level_per_eV_per_atom": 0.29, "mean_states_per_eV_per_atom_in_ranges_from_the_fermi_level": {"−1.5 to 0 eV": 0.65, "−0.3 to 0 eV": 0.32, "0 to 0.3 eV": 0.32, "0 to 1.5 eV": 0.37}, "shares_at_the_fermi_level_percent": {"Rh 4d": 22, "Au 5d": 15, "Mn 3d": 14, "the rest": 50}, "states_at_the_fermi_level_per_eV_per_atom_of_its_element": {"Mn 3d": 0.18, "Rh 4d": 0.57, "Au 5d": 0.065}}, "structure": {"cell": {"a": 12.483, "b": 3.905, "c": 6.446, "beta": 108.5}, "sites": [["Mn", "4i", 0.4467, 0, 0.6869], ["Rh", "2a", 0, 0, 0], ["Au", "4i", 0.1038, 0, 0.6631], ["Au", "4i", 0.216, 0, 0.3352], ["Au", "4i", 0.3367, 0, -0.0002]], "relaxed_in": "r²SCAN", "starting_structure": "a calculated one from the Alexandria database"}, "ground_state": {"method": "r²SCAN", "program": "our DFT code", "energy_above_hull_meV_per_atom": 12, "magnetic_order": "antiferromagnetic"}, "notes_on_the_results": {"notes": ["Within 1.5 eV of the Fermi level the density of states, per eV and atom and averaged over about 0.1 eV, is highest (1.08) at −1.45 eV. Within 1.5 eV of the Fermi level it is lowest (0.29) at −0.05 eV.", "The rest of the states lies in shells that aren't named, such as most elements' outer s, or in no orbital, as between the atoms. At the Fermi level it is so large that the named shells are a poor description. Most metals' empty p shells aren't projected on, so their neighbours' counts and shares take in part of that weight."]}, "run_times": {"this_property": ["Our DFT code, r²SCAN single point with density of states (18 atoms, 10×10×10 k-mesh, 18×18×18 k-mesh for the density of states, spin-polarised): 9.6 min on 16 vCPUs (AMD EPYC)."]}}